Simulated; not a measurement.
{"formula": "Sc2Pt4AlSn", "space_group": "Amm2", "property": "relaxed structure and formation energy", "method": {"name": "r²SCAN", "program": "our DFT code", "known_error": "On alloys and other crystals with few anions or none in our tests, it missed measured formation enthalpies by 0.05 eV per atom and volumes by 1.5% on average. Its competing phases and elements may have used any of our builds. Put on one zero, their energies agreed within 0.13 meV per atom in nine of ten, but about one magnetic run in fifty ended in another state."}, "notes": ["A learned potential took the relaxation's first steps, and DFT finished it. No distortion of lower symmetry was looked for, except any that an order of spins or orbitals brings, so the crystal may be unstable against one.", "The values with spin–orbit coupling rest on a further run, with no atom moved. All the others leave it out. In our tests on six compounds, our DFT code and VASP differed by 0.01 eV per atom on average in the coupling's effect on the formation energy.", "The hull is built from a list of measured and predicted phases of these elements, in the same method. Most of those were relaxed by a learned potential and then loosely by DFT, which in a few left the potential's cell as it was.", "In our tests the cohesive energies of 22 transition metals missed by 0.4 eV per atom on average, and a compound carries its elements' errors in proportion.", "The states at the Fermi level are averaged over about 0.1 eV.", "A label such as Sc1 counts that element's sites, in the structure's order.", "The formation energy is relative to hcp Sc (ferromagnetic in r²SCAN, unlike the real metal; the moments lower that metal by about 40 meV per Sc atom), fcc Pt, fcc Al and grey Sn.", "Our list of phases has no other structure of this formula, so none was compared.", "r²SCAN puts grey tin, the reference for Sn, about 0.1 eV per atom too far below white tin, the metal (against the real difference in Mehl et al., arXiv:2010.07168). So a metal's formation energy can be about 0.1 eV too high for each Sn atom, as our fit to measured intermetallics also finds, with a wide scatter. That changes its energy above the hull only where elemental Sn is a competing phase."], "structure": {"cell": {"a": 7.267, "b": 3.463, "c": 11.155}, "sites": [["Sc", "2a", 0, 0, 0], ["Sc", "2b", 0.5, 0, 0.0566], ["Pt", "4c", 0.1933, 0, 0.6559], ["Pt", "4c", 0.2875, 0, 0.41], ["Al", "2a", 0, 0, 0.2721], ["Sn", "2b", 0.5, 0, 0.7843]], "relaxed_in": "r²SCAN", "before_relaxation": {"source": "a calculated one from the Open Quantum Materials Database", "space_group": "Amm2", "cell": {"a": 7.318, "b": 3.468, "c": 11.225}, "sites": [["Sc", "2a", 0, 0, 0], ["Sc", "2b", 0.5, 0, 0.0591], ["Pt", "4c", 0.1935, 0, 0.6567], ["Pt", "4c", 0.2863, 0, 0.4121], ["Al", "2a", 0, 0, 0.273], ["Sn", "2b", 0.5, 0, 0.7862]]}}, "values": {"formation_energy_eV_per_atom": -1.076, "energy_above_hull_meV_per_atom": 87, "cohesive_energy_eV_per_atom": 5.78, "band_gap_eV": 0.0, "states_at_fermi_level_per_eV_per_atom": 0.31, "unenhanced_sommerfeld_coefficient_mJ_per_K2_per_mol_of_atoms": 0.74, "density_g_per_cm3": 12.02, "volume_Å3_per_atom": 17.55, "magnetic_order": "none", "formation_energy_with_spin_orbit_eV_per_atom": -1.045, "band_gap_with_spin_orbit_eV": 0.0, "states_at_fermi_level_with_spin_orbit_per_eV_per_atom": 0.3, "dimensions_of_bonding": 3, "is_polar": true, "nearest_neighbours_Å": {"Pt–Al": 2.58, "Pt–Sn": 2.65, "Sc–Pt": 2.83}, "neighbours": {"Sc1": "8 Pt (4 at 2.83 and 4 at 2.89 Å), 3 Al (1 at 3.03 and 2 at 3.08 Å) and 4 Sc (2 at 3.46 and 2 at 3.69 Å)", "Sc2": "8 Pt (4 at 2.84 and 4 at 3.03 Å), 3 Sn (1 at 3.04 and 2 at 3.07 Å) and 4 Sc (2 at 3.46 and 2 at 3.69 Å)", "Pt1": "2 Al at 2.58 Å, 1 Sn at 2.65 Å, 2 Pt at 2.81 and 2.83 Å and 4 Sc (2 at 2.83 and 2 at 3.03 Å)", "Pt2": "1 Al at 2.59 Å, 2 Sn at 2.71 Å, 2 Pt at 2.83 and 3.09 Å and 4 Sc (2 at 2.84 and 2 at 2.89 Å)", "Al": "6 Pt (4 at 2.58 and 2 at 2.59 Å) and 3 Sc (1 at 3.03 and 2 at 3.08 Å)", "Sn": "6 Pt (2 at 2.65 and 4 at 2.71 Å) and 3 Sc (1 at 3.04 and 2 at 3.07 Å)"}, "shortest_distances_of_other_pairs_Å": {"Al–Al": 3.46, "Sn–Sn": 3.46}, "lowest_mixture_of_other_formulas": [{"formula": "ScPtSn", "space_group": "F-43m", "share_of_atoms": 0.375, "formation_energy_eV_per_atom": -1.107, "structure_is_from": "OQMD"}, {"formula": "ScPt5Al2", "space_group": "I4/mmm", "share_of_atoms": 0.25, "formation_energy_eV_per_atom": -1.143, "structure_is_by_analogy": true}, {"formula": "ScPt2", "space_group": "I4_1/amd", "share_of_atoms": 0.188, "formation_energy_eV_per_atom": -1.218, "structure_is_from": "Alexandria"}, {"formula": "ScPt3Al2", "space_group": "P6_3/mmc", "share_of_atoms": 0.188, "formation_energy_eV_per_atom": -1.243, "structure_is_by_analogy": true}], "energy_above_that_mixture_meV_per_atom": 87}, "notes_on_the_results": {"notes": ["The ScPtSn in the mixture lies 28 meV per atom below a measured form, which is in space group P-62c (COD 7222598).", "No lower state came from starting with parallel spins."]}, "run_times": {"relaxation_and_ground_state": ["The learned potential PET-MAD, first guess at the structure, which DFT may not use (8 atoms): 21 s on 4 vCPUs (AMD EPYC).", "Our DFT code, r²SCAN single point, 5 runs (8 atoms): from 17 s (80 k-points, spin-polarised) to 36 s (750 k-points) on 4 vCPUs (AMD EPYC), summing to 2.0 min.", "Our DFT code, r²SCAN relaxation, 2 runs (8 atoms): 16 s (288 k-points, 7 steps) and 16 s (750 k-points, 5 steps) on 16 vCPUs (AMD EPYC).", "Our DFT code, r²SCAN single point with band energies (8 atoms, 324 k-points, bands at 286 k-points): 15 s on 16 vCPUs (AMD EPYC).", "Our DFT code, r²SCAN single point with density of states (8 atoms, 144 k-points, 1,152-point k-mesh for the density of states): 33 s on 4 vCPUs (AMD EPYC).", "Our DFT code, r²SCAN+SOC single point with density of states (8 atoms, 144 k-points, 1,152-point k-mesh for the density of states): 32 s on 16 vCPUs (AMD EPYC).", "Together these used 33 vCPU-minutes."]}}